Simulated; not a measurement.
{"formula": "Sr2CoZnN", "space_group": "P4/mmm", "property": "surface energy and work function", "of": {"face": "(1 1 0)", "termination": "half a plane of Sr, with CoZnN at 1.92 Å beneath it as cut"}, "method": {"name": "r²SCAN on a slab", "program": "dft", "known_error": "In our r²SCAN tests on four faces of Fe and Ni, work functions were 0.25 to 1.0 eV too low, and Fe's mean surface energy matched measurement; other magnets' are untested."}, "notes": ["The slab was started in the crystal's magnetic order, and no other was tried at the face.", "The surface stress is rough: in our test on one face of a metal, it went from 0.8 to 1.9 N/m with the mesh and the thickness.", "The moments are sizes, for each element's outermost atoms, however deep those lie. Each is within a sphere whose radius is about 0.4 of its atom's shortest bond, so a change in that bond at the face changes the value by that alone.", "The cut leaves half of one plane on each side, and a face that ends in a whole plane can have very different values.", "The cut breaks 14.5 Sr–Co (3.26 Å), 14.5 Sr–Zn (3.26 Å) and 7.3 Sr–N (2.72 Å) bonds per nm², for the two new faces together.", "The slab is bare and stoichiometric. A learned potential (PET-OMat) chose its cut and starting positions, from which r²SCAN relaxed it. A reconstruction may have been missed, and no other thickness was tried.", "The remaining notes are on the crystal's structure and ground state.", "r²SCAN can give a metal moments that are too large, or that the real one lacks, and can choose the wrong order.", "r²SCAN puts the magnetic metals Cr, Fe and Co too low in energy beside many of their compounds, so this crystal's energy above the hull may be too high."], "values": {"surface_energy_J_per_m2": 0.86, "work_function_eV": 2.5, "tensile_surface_stress_averaged_over_directions_N_per_m": 0.8, "outer_atoms_move_out_from_slab_middle_A": {"Sr": -0.11}, "moment_within_spheres_of_topmost_atoms_μB": {"Co": 1.34}, "their_moment_within_spheres_in_the_crystal_μB": {"Co": 1.33}}, "structure": {"cell": {"a": 5.444, "c": 3.571}, "sites": [["Sr", "2e", 0, 0.5, 0.5], ["Co", "1a", 0, 0, 0], ["Zn", "1c", 0.5, 0.5, 0], ["N", "1b", 0, 0, 0.5]], "relaxed_in": "r²SCAN", "starting_structure": "a calculated one from the Alexandria database", "slab": {"atoms": 30, "thickness_A": 11.5, "surface_cell": {"a": 7.14, "b": 7.7, "gamma": 90.0}}}, "ground_state": {"method": "r²SCAN", "program": "dft", "energy_above_hull_meV_per_atom": 89, "magnetic_order": "antiferromagnetic"}, "run_times": {"this_property": ["The learned potential PET-OMat, first guess at the structure, which DFT may not use (10 atoms): 10 s on 4 vCPUs (AMD EPYC).", "The learned potential PET-OMat, screening and relaxations of candidate slabs, 3 runs (at most 96 atoms): from 89 s (1 face) to 6.6 min (12 faces) on 16 vCPUs (AMD EPYC), summing to 10 min.", "r²SCAN relaxation in a fixed cell, 4 runs (spin-polarised, cell with vacuum): from 35 s (20 atoms, 42 k-points, 4 steps) to 15 min (40 atoms, 28 k-points, 7 steps) on 16 vCPUs (Intel Xeon), summing to 27 min.", "r²SCAN single point, 8 runs (spin-polarised): from 33 s (10 atoms, 960 k-points) to 8.3 min (40 atoms, 64 k-points, cell with vacuum) on 16 vCPUs, summing to 22 min.", "Together these used 16 vCPU-hours.", "These runs were for 4 cuts of its faces together."]}}